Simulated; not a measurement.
{"formula": "TbIrIn", "space_group": "P-62m", "property": "Mössbauer parameters", "of": {"nucleus": "193Ir"}, "method": {"name": "r²SCAN", "program": "our DFT code", "known_error": "These runs use's own PAW data, which differ from the ground state's."}, "notes": ["Spin–orbit coupling is left out, which can move the gradients at and beside Ir and In. In our tests it moved some heavy elements' by next to nothing, and Bi's in Bi₂Se₃ by over half.", "The remaining notes are on the crystal's structure and ground state.", "Tb is calculated as trivalent, with its 4f electrons held in the core, so their moment and levels are left out. Its PAW file is pslibrary's, regenerated with an added f projector that was set by agreement with VASP.", "The ground state's values with spin–orbit coupling are our DFT code's without it, plus the changes that VASP finds in r²SCAN, since our DFT code can't add it with our PAW files that hold 4f electrons in the core."], "values": {"sites": {"Ir1": {"isomer_shift_mm_per_s": 0.5, "quadrupole_splitting_mm_per_s": 2.59, "Vzz_1e21_V_per_m2": 16.8, "asymmetry": 0, "Vzz_axis": "along c"}, "Ir2": {"isomer_shift_mm_per_s": 1.37, "quadrupole_splitting_mm_per_s": 4.18, "Vzz_1e21_V_per_m2": 27.1, "asymmetry": 0, "Vzz_axis": "along c"}}, "mean_isomer_shift_mm_per_s": 1.08}, "structure": {"cell": {"a": 7.461, "c": 3.969}, "sites": [["Tb", "3f", 0.4071, 0, 0], ["Ir", "1a", 0, 0, 0], ["Ir", "2d", "1/3", "2/3", 0.5], ["In", "3g", 0.7448, 0, 0.5]], "relaxed_in": "r²SCAN", "starting_structure": "a calculated one from the Materials Project"}, "ground_state": {"method": "r²SCAN", "program": "our DFT code", "energy_above_hull_meV_per_atom": 0, "magnetic_order_without_4f_moments": "none"}, "notes_on_the_results": {"notes": ["The parameters are for atoms at rest. Velocities are for the γ ray of 73 keV. The splitting has the sign of eQVzz, for the ground level's tabulated quadrupole moment Q of +751 mb (Stone, IAEA, INDC(NDS)-0833, 2021). A site's number counts its element's sites in the structure's order.", "By Löwdin's projections in our DFT code, Ir1's d orbitals hold 8.21 electrons, and dxy + dx²−y² − (dxz + dyz)/2 − dz² is +0.06, with z along the axis of Vzz; Ir2's d orbitals hold 8.23 electrons, and dxy + dx²−y² − (dxz + dyz)/2 − dz² is −0.05, with z along the axis of Vzz. These counts move charge from anions to cations, so they compare only between sites with like neighbours, and to about 0.03 electron. A positive imbalance makes Vzz more positive, but uneven p orbitals, which aren't counted, often outweigh it.", "The isomer shift is against Ir metal, from the density at the nucleus by a straight line that is fitted to the measured shifts of 7 sites. So few sites make the known error itself unsure, and five of them are complex ions, which we calculated in salts of our own choice. Any hyperfine field from the 4f moments of Tb is left out."]}, "run_times": {"this_property": ["Our DFT code, r²SCAN single point with electric field gradients (9 atoms, 2,541 k-points): 3.0 min on 4 vCPUs (Intel Xeon).", "Our DFT code, r²SCAN single point with electric field gradients on a coarser k-mesh as a check (9 atoms, 1,296 k-points): 42 s on 4 vCPUs (Intel Xeon).", "Our DFT code, r²SCAN single point (9 atoms, 637 k-points): 33 s on 4 vCPUs (AMD EPYC).", "Together these used 17 vCPU-minutes."]}}